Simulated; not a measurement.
{"formula": "TiCo3", "space_group": "Pm-3m", "property": "magnetic ordering temperature, exchange couplings and magnons", "method": {"name": "r²SCAN linear response, with a classical Monte Carlo", "program": "The DFT code and UppASD 6.0.2"}, "notes": ["The spins are turned slightly, with all the electrons free to relax, and the energy is mapped on E = −Σ J e·e over pairs of unit vectors, so a positive J favours parallel spins.", "The Curie–Weiss temperature is much rougher than an ordering temperature, and can have the wrong sign where couplings compete.", "A coupling's neighbours are the number of such pairs that an atom of its first site has, on average.", "The remaining notes are on the crystal's structure and ground state.", "r²SCAN puts the magnetic metals Cr, Fe and Co too low in energy beside many of their compounds, so one that has been made can seem unstable, most of all where that element is among its competing phases.", "r²SCAN can give a metal moments that are too large, or that the real one lacks, and can choose the wrong order."], "caution": "Some of these results are doubtful; see the notes after them.", "values": {"curie_temperature_K": 886, "mean_field_temperature_K": 1030, "curie_weiss_temperature_K": 1030, "model_keeps_the_order": true, "magnon_bandwidth_meV": 752, "spin_wave_stiffness_meV_Å2": 1150, "exchange_stiffness_pJ_per_m": 28, "mean_spins_with_what_they_induce_μB": {"Co": 0.94}, "chief_couplings": [{"pair": "Co–Co", "distance_Å": 2.54, "neighbours": 8, "J_meV": 17.6}, {"pair": "Co–Co", "distance_Å": 3.59, "neighbours": 2, "J_meV": 16.3}, {"pair": "Co–Co", "distance_Å": 3.59, "neighbours": 4, "J_meV": 9.3}, {"pair": "Co–Co", "distance_Å": 4.39, "neighbours": 16, "J_meV": 2.6}, {"pair": "Co–Co", "distance_Å": 5.07, "neighbours": 8, "J_meV": -2.4}, {"pair": "Co–Co", "distance_Å": 5.07, "neighbours": 4, "J_meV": 1.4}, {"pair": "Co–Co", "distance_Å": 5.67, "neighbours": 16, "J_meV": 1.0}, {"pair": "Co–Co", "distance_Å": 6.21, "neighbours": 8, "J_meV": 1.0}]}, "structure": {"cell": {"a": 3.587}, "sites": [["Ti", "1a", 0, 0, 0], ["Co", "3c", 0, 0.5, 0.5]], "relaxed_in": "r²SCAN", "starting_structure": "a measured one from the Crystallography Open Database"}, "ground_state": {"method": "r²SCAN", "program": "dft", "energy_above_hull_meV_per_atom": 44, "magnetic_order": "ferrimagnetic"}, "notes_on_the_results": {"notes": ["In this calculation it is a metal. The moment on Ti (0.75 μB) counts as induced, and not as a spin. Induced moments are by Hirshfeld's partitioning.", "All of one atom's couplings add up to: Co +265 meV. The model fades them out between 12 and 24 Å, and each sum is of the faded ones, though the chief couplings are given whole.", "In the model this order is stable against every small turn, so no spiral, canting or other order lies lower.", "Moments this small change their size as they turn, which the model leaves out, so the temperatures may be wrong by a factor of two or more.", "The magnons are from linear spin-wave theory without anisotropy. The higher magnons would be broadened by the electrons' spin flips. The model holds these small moments at a fixed size, so its magnons may be far off.", "The response is on a k-mesh of 2,048 points, with a smearing of 0.1 eV.", "A metal's distant couplings converge slowly. In our test on 142 metals of up to 16 atoms, by the force theorem, a k-mesh 1.5 times as fine, with the couplings faded out by 36 Å, changed the mean-field temperature by a median 1%. It changed those stiffnesses and magnon speeds that we would give as values by a median 3%, and one in ten by over 14%, and it reversed the order's stability against small turns in 9 of the metals.", "The remaining notes are on the crystal's structure and ground state.", "Learned potentials relaxed some other structures of this formula and put them higher, and DFT didn't calculate them, so one may still be lower."]}, "run_times": {"this_property": ["r²SCAN single point (4 atoms, 500 k-points, spin-polarised, light settings): 3 s on 4 vCPUs (AMD EPYC).", "r²SCAN single point with exchange couplings (4 atoms, 2,048 k-points, spin-polarised): 3.0 min on 4 vCPUs (Intel Xeon).", "UppASD, classical Heisenberg Monte Carlo temperature scan with the model's ground state and spin waves (3 spins and 5,634 couplings per cell, supercells of some thousands of spins): 11 min on 4 vCPUs (AMD EPYC).", "Together these used 55 vCPU-minutes."]}}